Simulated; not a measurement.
{"formula": "Cu10ZnAl6", "space_group": "P-31m", "property": "electric field gradients and quadrupole couplings", "method": {"name": "r²SCAN", "program": "dft", "known_error": "In our tests on 74 crystals, 83 quadrupole couplings of various elements lay typically 10% from the measured ones, and within 25% four times in five, though small ones can be far off."}, "notes": ["The gradients are for atoms at rest. Vzz is the tensor's principal value of largest size. A coupling is the size of eQVzz/h, for the isotope's tabulated quadrupole moment Q (Stone, IAEA, INDC(NDS)-0833, 2021). A site's number counts its element's sites in the structure's order."], "caution": "Some of these results are doubtful; see the notes after them.", "values": {"sites": {"Cu1": {"Vzz_1e21_V_per_m2": -2.7, "asymmetry": 0.0, "Vzz_axis": "along c (towards a neighbouring Cu)", "isotope": "63Cu", "quadrupole_coupling_size_MHz": 14.4, "highest_NQR_line_MHz": 7.19}, "Cu2": {"Vzz_1e21_V_per_m2": -0.74, "asymmetry": 0.0, "Vzz_axis": "along c (towards a neighbouring Cu)", "isotope": "63Cu", "quadrupole_coupling_size_MHz": 3.93, "highest_NQR_line_MHz": 1.97}, "Cu3": {"Vzz_1e21_V_per_m2": -1.31, "asymmetry": 0.67, "Vzz_axis": "at right angles to c", "isotope": "63Cu", "quadrupole_coupling_size_MHz": 6.96, "highest_NQR_line_MHz": 3.73}, "Zn": {"Vzz_1e21_V_per_m2": 1.68, "asymmetry": 0.0, "isotope": "67Zn", "quadrupole_coupling_size_MHz": 4.95, "highest_NQR_line_MHz": 1.48}, "Al": {"Vzz_1e21_V_per_m2": 1.31, "asymmetry": 0.69, "isotope": "27Al", "quadrupole_coupling_size_MHz": 4.66, "highest_NQR_line_MHz": 1.3}}}, "structure": {"cell": {"a": 7.102, "c": 5.042}, "sites": [["Cu", "2c", "1/3", "2/3", 0], ["Cu", "2d", "1/3", "2/3", 0.5], ["Cu", "6k", 0.3052, 0, 0.3344], ["Zn", "1a", 0, 0, 0], ["Al", "6k", 0.351, 0, 0.8199]], "relaxed_in": "r²SCAN", "starting_structure": "a calculated one from the Alexandria database"}, "ground_state": {"method": "r²SCAN", "program": "dft", "energy_above_hull_meV_per_atom": 73, "magnetic_order": "none"}, "notes_on_the_results": {"notes": ["At Cu2, a coarser mesh of k-points changes the gradient by 9%.", "At Cu3, a coarser mesh of k-points changes the gradient by 5%.", "By Löwdin's projections, Cu1's d orbitals hold 9.73 electrons, and dxy + dx²−y² − (dxz + dyz)/2 − dz² is −0.04, with z along the axis of Vzz; Cu2's d orbitals hold 9.75 electrons, and dxy + dx²−y² − (dxz + dyz)/2 − dz² is −0.01, with z along the axis of Vzz; Cu3's d orbitals hold 9.75 electrons, and dxy + dx²−y² − (dxz + dyz)/2 − dz² is +0.01, with z along the axis of Vzz. These counts move charge from anions to cations, so they compare only between sites with like neighbours, and to about 0.03 electron. A positive imbalance makes Vzz more positive, but uneven p orbitals, which aren't counted, often outweigh it.", "At Zn and Al, a coarser mesh of k-points may change the gradient by up to a quarter, or by 0.04 × 10²¹ V/m² where it is small."]}, "run_times": {"this_property": ["r²SCAN single point with electric field gradients, 2 runs (17 atoms): 24 s (490 k-points) and 35 s (1,053 k-points) on 16 vCPUs (Intel Xeon).", "r²SCAN single point (17 atoms, 490 k-points): 25 s on 16 vCPUs (Intel Xeon).", "Together these used 22 vCPU-minutes."]}}